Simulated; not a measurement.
{"formula": "SnSeS", "space_group": "P3m1", "property": "point defect", "of": {"defect": "S vacancy"}, "method": {"name": "r²SCAN+rVV10 supercell at one k-point, searched from several starting structures in PBEsol, corrected for its size, and set against HSE06's band edges", "program": "VASP 6.6.1, with our DFT code for the band edges and the permittivity, and pydefect 0.10.1 for the correction", "known_error": "Seven anion vacancies' levels were 0.6 eV from measured ones on average; formation energies were 0.5 eV off for Schottky and Frenkel pairs, nearly all in halides, and a like calculation of neutral oxygen vacancies was 0.8 eV off."}, "notes": ["Charges from +2 to 0 were calculated, in a supercell of 54 atoms whose images lie 11.2 Å apart. There, at one mean-value k-point, away from Γ, VASP relaxed seven defect structures with PBEsol, and then, with r²SCAN+rVV10, the best at each charge that the defect held. A relaxation stops, often at its first step in the second functional, once it is predicted to gain under 4 meV more in the first or 8 meV in the second, and that gain is counted. One that runs out of steps may have up to 50 meV left. The size correction (after Kumagai and Oba) uses a static permittivity of 6.7 to 19.0 by axis.", "The remaining notes are on the crystal's structure and ground state.", "The gap in r²SCAN+rVV10 is typically 20 to 30% too narrow, by our tests.", "With spin–orbit coupling a gap in r²SCAN+rVV10 is usually too narrow, so it needn't be nearer the real one than the gap without."], "caution": "Some of these results are doubtful; see the notes after them.", "structure": {"cell": {"a": 3.744, "c": 6.097}, "sites": [["Sn", "1a", 0, 0, 0], ["Se", "1b", "1/3", "2/3", 0.2611], ["S", "1c", "2/3", "1/3", 0.7624]], "relaxed_in": "r²SCAN+rVV10", "starting_structure": "a calculated one from the Materials Project"}, "values": {"host_band_gap_eV": 1.62, "stable_charges": [2, 1, 0], "further_charges_may_be_stable": true, "transition_levels": [{"charges": "+2/+1", "above_valence_band_eV": 0.82, "below_conduction_band_eV": 0.8}, {"charges": "+1/0", "above_valence_band_eV": 0.87, "below_conduction_band_eV": 0.76}], "formation_energy_with_fermi_level_at_valence_band_top_eV": {"+2": -0.26, "+1": 0.56, "0": 1.43}, "formation_energy_with_fermi_level_in_mid_gap_eV": 1.37, "growth_for_these_energies": {"favours_the_defect": "most", "chemical_potentials_from_elements_at_0_K_eV": {"S": -0.49}, "in_equilibrium_with": ["the phases into which the crystal would decompose, in its place", "solid SnS₂ from the Materials Project", "solid SnSe₂ from the Materials Project", "solid SnSe from the Materials Project"]}, "opposite_growth": {"chemical_potentials_from_elements_at_0_K_eV": {"S": -0.12}, "in_equilibrium_with": ["the phases into which the crystal would decompose, in its place", "elemental Se", "solid SnS₂ from the Materials Project", "solid SnSe₂ from the Materials Project"], "adds_to_formation_energy_eV": 0.37}, "unpaired_electrons": {"+2": 0, "+1": 1, "0": 0}, "capture_of_a_carrier": {"charge_before": 1, "captures": "hole", "zero_phonon_line_eV": 0.82, "relaxation_energy_eV": 0.52, "mean_phonon_energy_meV": 19, "huang_rhys_factor": 27.7, "classical_barrier_to_nonradiative_capture_eV": 0.04, "emission_peak_if_radiative_eV": null, "emission_width_at_300_K_eV": null}}, "ground_state": {"method": "r²SCAN+rVV10", "program": "our DFT code", "energy_above_hull_meV_per_atom": 14, "magnetic_order": "none"}, "notes_on_the_results": {"notes": ["Aligned by the mean electrostatic potential, HSE06's valence-band top lies 0.24 eV below r²SCAN+rVV10's, and its conduction-band bottom 0.18 eV above r²SCAN+rVV10's, whose gap is 1.20 eV with the supercell's settings. These values leave out spin–orbit coupling, which narrows the ground state's gap by 0.12 eV. Unless it is said below, a deep level stays put while those edges move, so its depth changes by that edge's shift.", "At a charge of +2, its 3 nearest Sn (at first 2.60 Å away) move about 0.25 Å outwards. At a charge of +1, with one unpaired electron and 83% of the atoms' spin on one Sn, two Se and two S, its 3 nearest Sn (at first 2.60 Å away) move by up to 0.3 Å outwards and 0.1 Å inwards. At a charge of 0, its 3 nearest Sn (at first 2.60 Å away) move by up to 0.4 Å outwards and 0.5 Å inwards.", "These energies put the crystal 14 meV per atom above its competing phases of other formulas, which is within the functional's error, so it is taken as level with them, which narrows the chemical potentials' range or fixes them.", "At a charge of +1 the defect can capture a hole from the valence-band top, which frees 0.82 eV. The atoms then move, by 5.3 amu^½ Å in mass-weighted distance, and give 0.52 eV to phonons, so the emission peaks at 0.30 eV. Of that relaxation, 0.08 eV is the correction for the cell's size, mostly for the ions' polarisation beyond it. The motion and its forces are only those within the cell. By the forces that set off that motion, the phonons' mean energy is 19 meV, and so the Huang–Rhys factor is 28. That makes the band 0.23 eV wide at half its height in the cold, and 0.39 eV at 300 K. The two states' parabolas cross 0.04 eV up, which is the classical barrier to capture without light. Any error in HSE06's gap passes into these energies. Stiff modes rule the phonons' mean energy, so the Huang–Rhys factor is a lower bound. By these energies so much of what the capture frees goes to phonons that it would hardly give light, so its peak and width are only for information. In our tests in GaN, this method's emission peaks were 0.15 to 0.9 eV too low.", "No run was made at a negative charge, since the search stops where PBEsol shows no level of the defect's own for more electrons, so such a state isn't ruled out.", "With the Fermi level less than 0.13 eV above the valence-band top its energy is below zero, so it would form until it had pushed the Fermi level back.", "The charge +1 is stable by only 0.02 eV, which is within this method's error, so it may not be stable at all.", "The remaining notes are on the crystal's structure and ground state.", "Another structure of this formula, one from OQMD in space group Pmn2_1, lies 9 meV per atom below the crystal."]}, "run_times": {"this_property": ["Our DFT code, r²SCAN single point, 2 runs (3 atoms): 6 s (144 k-points) and 11 s (600 k-points) on 4 vCPUs (AMD EPYC).", "Our DFT code, r²SCAN single point with band energies, 3 runs (3 atoms, 144 k-points): from 6 s (bands at 35 k-points) to 8 s (bands at 127 k-points) on 4 vCPUs (AMD EPYC), summing to 20 s.", "Our DFT code, HSE06 single point with band energies (3 atoms, 243 k-points, bands at 5 k-points): 41 s on 16 vCPUs (Intel Xeon).", "Our DFT code, r²SCAN single point with band energies (3 atoms, 288 k-points, bands at 4 k-points): 4 s on 4 vCPUs (Intel Xeon).", "Our DFT code, r²SCAN DFPT Γ-point phonons, permittivity and Born charges with their ground state (3 atoms, 243 k-points, further k-points of its own for the field's response): 44 s on 4 vCPUs (Intel Xeon).", "pydefect, finite-size charge corrections, 8 runs: 2 to 3 s each on 4 vCPUs (AMD EPYC), summing to 22 s.", "Its runs, timed or not, include those on the perfect crystal, and any on an element, but not those behind its hull of competing phases."]}}